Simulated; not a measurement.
{"formula": "Li3V2O2(PO4)2", "space_group": "P-1", "property": "Bader charges", "method": {"name": "r²SCAN+U (U = 1 eV on V), with Bader's analysis of the density", "program": "our DFT code", "known_error": "In our tests on over 100 crystals, our DFT code's and VASP's mean charges of an element differed by 0.01 e in the median, and by about 0.3 e at most, in perchlorates, where our DFT code's match a calculation with all the electrons."}, "notes": ["Sites are numbered by element in the order of the structure's list, and are given only where an element's atoms differ by 0.05 e or more.", "A Bader charge is not an oxidation state: in a salt it's usually smaller, and in an alloy it also counts how the atoms share the space.", "Our own script averages the atoms' charges, and gives any maximum of the density on a bond between two like atoms of a non-metal or metalloid to those atoms.", "The remaining notes are on the crystal's structure and ground state.", "In our tests on oxides, the gap in r²SCAN with a U missed measured ones by 0.5 eV on average, and was about as often too wide as too narrow.", "r²SCAN+U can choose the wrong magnetic order, or give one to a crystal that really has none."], "caution": "The crystal's structure or ground state is in some doubt; see the notes after the results.", "values": {"mean_charges_e": {"Li": 0.9, "V": 2.14, "P": 3.89, "O": -1.48}, "charges_of_unlike_sites_e": {"V1": 2.04, "V2": 2.24, "O1": -1.54, "O2": -1.54, "O3": -1.56, "O4": -1.55, "O5": -1.2}, "mean_basin_volumes_Å3": {"Li": 3.0, "V": 7.4, "P": 2.7, "O": 14.0}}, "structure": {"cell": {"a": 5.207, "b": 5.24, "c": 6.958, "alpha": 106.31, "beta": 107.78, "gamma": 96.33}, "sites": [["Li", "1a", 0, 0, 0], ["Li", "2i", 0.2784, 0.4057, 0.3293], ["V", "1d", 0.5, 0, 0], ["V", "1f", 0.5, 0, 0.5], ["P", "2i", 0.1614, 0.3752, 0.7435], ["O", "2i", 0.1363, 0.7423, 0.4123], ["O", "2i", 0.172, 0.6822, 0.843], ["O", "2i", 0.2339, 0.2411, 0.9164], ["O", "2i", 0.3652, 0.3418, 0.62], ["O", "2i", 0.3877, 0.0555, 0.2462]], "relaxed_in": "r²SCAN+U (U = 1 eV on V)", "starting_structure": "a calculated one from the Open Quantum Materials Database"}, "ground_state": {"method": "r²SCAN+U", "program": "our DFT code", "energy_above_hull_meV_per_atom": 24, "magnetic_order": "ferromagnetic", "kind_of_order_is_decided_in_this_method": false}, "notes_on_the_results": {"notes": ["The remaining notes are on the crystal's structure and ground state.", "The magnetic order is undecided, since the lowest states are too close to rank with confidence.", "The gap depends on the order: in r²SCAN+U and on the same k-points, another state, with opposed spins and no net moment, has a gap that is 0.07 eV wider."]}, "run_times": {"this_property": ["Our DFT code, r²SCAN+U single point with Bader charges (17 atoms, 384 k-points, spin-polarised): 88 s on 16 vCPUs (Intel Xeon)."]}}